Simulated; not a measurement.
{"formula": "Ba2NiF6", "space_group": "P-3m1", "property": "relaxed structure and formation energy", "method": {"name": "r²SCAN+U (U = 2.4 eV on Ni)", "program": "dft", "known_error": "On oxides and halides with a U in our tests, it missed measured formation enthalpies by 0.03 eV per atom and volumes by 1% on average. Its competing phases and elements may have used any of our builds. Put on one zero, their energies agreed within 0.13 meV per atom in nine of ten, but about one magnetic run in fifty ended in another state."}, "notes": ["A learned potential took the relaxation's first steps, and DFT finished it. No distortion of lower symmetry was looked for, except any that an order of spins or orbitals brings, so the crystal may be unstable against one.", "The hull is built from a list of measured and predicted phases of these elements, in the same method. Most of those were relaxed by a learned potential and then loosely by DFT, which in a few left the potential's cell as it was.", "The energies of the metals with a U, and of O₂, F₂ and Cl₂, each have a shift that is fitted to measured formation enthalpies.", "In our tests on fluorides of Cr and Co, the method favoured the metal's higher valence by about 0.2 eV per metal atom, which bears on the energy above the hull.", "The formation energy is relative to bcc Ba, Ni's fitted energy and F₂'s fitted energy.", "Its gap is called direct or indirect in the zone of the magnetic cell, which is twice as large as the crystal's primitive cell and folds its bands.", "In our tests on five chlorides and bromides, the gap in r²SCAN with a U was up to 1.5 eV too narrow. We have tested no fluoride, whose gap may be several eV too narrow.", "r²SCAN+U can choose the wrong magnetic order, or give one to a crystal that really has none."], "caution": "Some of these results are doubtful; see the notes after them.", "structure": {"cell": {"a": 5.745, "c": 4.515}, "sites": [["Ba", "2d", "1/3", "2/3", 0.2678], ["Ni", "1a", 0, 0, 0], ["F", "6i", 0.1715, 0.8285, 0.7665]], "relaxed_in": "r²SCAN+U (U = 2.4 eV on Ni)", "before_relaxation": {"source": "a calculated one from the Alexandria database", "space_group": "P-3m1", "cell": {"a": 5.834, "c": 4.567}, "sites": [["Ba", "2d", "1/3", "2/3", 0.2674], ["Ni", "1a", 0, 0, 0], ["F", "6i", 0.1714, 0.8286, 0.768]]}}, "values": {"formation_energy_eV_per_atom": -3.588, "energy_above_hull_meV_per_atom": 0, "band_gap_eV": 5.46, "gap_is_direct": true, "least_direct_gap_eV": 5.46, "density_g_per_cm3": 5.76, "volume_Å3_per_atom": 14.34, "magnetic_order": "antiferromagnetic", "kind_of_order_is_decided_in_this_method": false, "net_moment_μB_per_formula_unit": 0.0, "dimensions_of_bonding": 3, "is_polar": false, "nearest_neighbours_Å": {"Ni–F": 2.01, "Ba–F": 2.77}, "neighbours": {"Ba": "12 F (3 at 2.77, 3 at 2.78 and 6 at 2.88 Å) [BaF₁₂ anticuboctahedron]", "Ni": "6 F at 2.01 Å [NiF₆ octahedron, angles 85 to 95°]", "F": "1 Ni at 2.01 Å and 4 Ba (1 at 2.77, 1 at 2.78 and 2 at 2.88 Å)"}, "shortest_distances_of_other_pairs_Å": {"Ba–Ni": 3.53, "Ba–Ba": 3.92}, "lowest_mixture_of_other_formulas": [{"formula": "Ba6Ni7F26", "space_group": "Immm", "share_of_atoms": 0.619, "formation_energy_eV_per_atom": -3.204, "structure_is_by_analogy": true}, {"formula": "BaF2", "space_group": "Fm-3m", "share_of_atoms": 0.381, "formation_energy_eV_per_atom": -4.197, "structure_is_from": "the Materials Project"}], "energy_above_that_mixture_meV_per_atom": -6}, "notes_on_the_results": {"notes": ["The lowest orders that were compared lie within 1 meV per magnetic atom of each other, so in this method the crystal would order only below about 10 K, if at all, unless other pairs of spins couple more strongly.", "Through its 12 F, Ba shares faces with 8 Ba and 3 Ni, and corners with 6 Ba and 3 Ni. Through its 6 F, Ni shares faces with 6 Ba, and corners with 6 Ba.", "Another structure of this formula, one from the Materials Project in space group I4/mmm, lies 6 meV per atom above the crystal.", "The relaxed crystal is itself among the listed phases, one from our own calculations.", "The magnetic order is undecided, since the lowest states are too close to rank with confidence.", "The gap depends on the order: in r²SCAN+U and on the same k-points, another state, with a net moment of 2.0 μB per formula unit, has a gap that is 0.09 eV narrower.", "Occupations of the d shells' natural orbitals, out of 1 for each spin, with U = 2.4 eV on Ni: Ni, majority 1.00 × 5 and minority 1.00 × 3, 0.11 × 2."]}, "run_times": {"relaxation_and_ground_state": ["The learned potential PET-OMat, first guess at the structure, which DFT may not use (9 atoms): 10 s on 4 vCPUs (AMD EPYC).", "r²SCAN+U single point, 8 runs: from 6 s (9 atoms, 60 k-points, light settings) to 18 s (9 atoms, 384 k-points, spin-polarised) on 4 vCPUs (AMD EPYC), summing to 79 s.", "r²SCAN+U single point (18 atoms, 192 k-points, spin-polarised): 20 s on 16 vCPUs (AMD EPYC).", "r²SCAN+U relaxation (9 atoms, 80 k-points, spin-polarised, 5 steps): 13 s on 4 vCPUs (AMD EPYC).", "r²SCAN+U single point with band energies, 2 runs (18 atoms, 192 k-points, spin-polarised): 26 s (bands at 89 k-points) and 27 s (bands at 22 k-points) on 16 vCPUs (AMD EPYC).", "Together these used 26 vCPU-minutes."]}}